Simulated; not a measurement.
{"formula": "LiGdSe2", "space_group": "R-3m", "property": "Mössbauer parameters", "of": {"nucleus": "155Gd"}, "method": {"name": "r²SCAN", "program": "dft", "known_error": "In our tests its isomer shifts missed 17 measured ones by 0.02 mm/s on average, of a range of 0.7."}, "notes": ["The parameters are for atoms at rest. Velocities are for the γ ray of 86.5 keV. The coupling is eQVzz, for the ground level's tabulated quadrupole moment Q of +1270 mb (Stone, IAEA, INDC(NDS)-0833, 2021).", "The isomer shift is against a source in SmPd₃, from the density at the nucleus by a straight line that is fitted to the measured shifts of 17 sites. Thirteen of those sites are in closely related silicides, and none is in an oxide. In our tests on three metals, Vzz was 0.4 to 1.6 times the measured one.", "Spin–orbit coupling is left out, which can move the gradients at and beside Gd. In our tests it moved some heavy elements' by next to nothing, and Bi's in Bi₂Se₃ by over half.", "The gradients are those of the magnetic state, whose order, uneven filling of the orbitals or slight distortion can give a site a gradient or an asymmetry that the structure's symmetry forbids.", "The remaining notes are on the crystal's structure and ground state.", "The gap in r²SCAN is typically 20 to 30% too narrow, by our tests.", "r²SCAN can choose the wrong magnetic order, or give one to a crystal that really has none."], "caution": "The crystal's structure or ground state is in some doubt; see the notes after the results.", "values": {"sites": {"Gd": {"isomer_shift_mm_per_s": 0.51, "quadrupole_coupling_mm_per_s": 0.66, "Vzz_1e21_V_per_m2": 1.5, "asymmetry": 0.02, "Vzz_axis": "along c"}}}, "structure": {"cell": {"a": 4.107, "c": 19.494}, "sites": [["Li", "3a", 0, 0, 0], ["Gd", "3b", 0, 0, 0.5], ["Se", "6c", 0, 0, 0.2511]], "relaxed_in": "r²SCAN", "starting_structure": "a calculated one from the Materials Project"}, "ground_state": {"method": "r²SCAN", "program": "dft", "energy_above_hull_meV_per_atom": 0, "magnetic_order": "antiferromagnetic"}, "notes_on_the_results": {"notes": ["No hyperfine field is given, since in our tests at Eu and Gd its contact part was 3 to 8 times the whole measured field.", "The remaining notes are on the crystal's structure and ground state.", "Learned potentials relaxed some other structures of this formula and put them higher, and DFT didn't calculate them, so one may still be lower."]}, "run_times": {"this_property": ["r²SCAN single point with electric field gradients (16 atoms, 128 k-points, spin-polarised): 38 s on 16 vCPUs (AMD EPYC)."]}}